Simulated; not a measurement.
{"formula": "AgBiSe2", "space_group": "I4_1/amd", "property": "effective masses", "method": {"name": "r²SCAN+rVV10 without spin–orbit coupling or phonons, as the bare bands' conductivity masses, averaged over each edge's carriers at 300 K", "program": "The DFT code and BoltzTraP2 26.3.1", "known_error": "Our tests don't cover masses that fail their checks, or that are from a gap under 0.1 eV."}, "notes": ["The remaining notes are on the crystal's structure and ground state.", "r²SCAN+rVV10 puts Cu's and Ag's filled d levels too high, so such a compound's gap is typically 0.6 to 1.1 eV too narrow, and can close."], "caution": "Some of these results are doubtful; see the notes after them.", "values": {"electron_mass_mₑ": null, "hole_mass_mₑ": null}, "structure": {"origin_choice": 2, "cell": {"a": 5.792, "c": 11.713}, "sites": [["Ag", "4a", 0, 0.75, 0.125], ["Bi", "4b", 0, 0.25, 0.375], ["Se", "8e", 0, 0.25, 0.124]], "relaxed_in": "r²SCAN+rVV10", "starting_structure": "a calculated one from the Materials Project"}, "ground_state": {"method": "r²SCAN+rVV10", "program": "dft", "energy_above_hull_meV_per_atom": 46, "magnetic_order": "none"}, "notes_on_the_results": {"notes": ["Carrier masses, by BoltzTraP2 on the DFT code's bands in r²SCAN+rVV10 without spin–orbit coupling, whose gap is 0.07 eV. They are averaged over the carriers in all of a band edge's valleys at 300 K, with one relaxation time. Below, k is in the reciprocal axes of the conventional cell. The figures in these notes are only a guide, and aren't given as values.", "Electrons, whose edge lies at a point near k = (0.54, 0.37, 0): 0.070 mₑ in the ab plane and 0.50 along c, with a harmonic mean of 0.099. Their band comes within 0.02 eV of that edge at a point near k = (0.54, 0.46, 0.26), where the gap counts as direct. Their density-of-states mass, with all bands and valleys, is 0.87 mₑ. At the edge's own wavevector, the next band lies 0.59 eV higher. Among the states within 0.1 eV of the edge, that vertical distance falls to zero.", "Holes, whose edge lies at a point near k = (0.54, 0.46, 0.26): 0.12 mₑ in the ab plane and 0.74 along c, with a harmonic mean of 0.17. Their density-of-states mass, with all bands and valleys, is 1.25 mₑ. At the edge's own wavevector, the next band lies 0.13 eV lower. Among the states within 0.1 eV of the edge, that vertical distance falls to zero.", "With a gap under 0.1 eV the masses are unsure, since a slight error in the levels could close it, or change a light mass greatly.", "The remaining notes are on the crystal's structure and ground state.", "The crystal lies 46 meV per atom above another structure of this formula, one from the Materials Project in space group R-3m.", "Spin–orbit coupling takes the ground state's density of states at the Fermi level from 0.00 to 0.04 per eV per atom."]}, "run_times": {"this_property": ["r²SCAN+rVV10 single point with band energies, 2 runs (8 atoms, 147 k-points): 8 s (bands at 2 k-points) and 13 s (bands at 30 k-points) on 4 vCPUs.", "r²SCAN+rVV10 single point with band energies, 5 runs (8 atoms, 147 k-points): from 8 s (bands at 127 k-points) to 20 s (bands at 320 k-points) on 16 vCPUs (AMD EPYC), summing to 66 s.", "BoltzTraP2, band interpolation and Boltzmann transport (8 atoms, 8 bands, 626 irreducible k-points): 15 s on 4 vCPUs (Intel Xeon).", "Together these used 20 vCPU-minutes."]}}